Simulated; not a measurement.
{"formula": "PtSe2F", "space_group": "P-1", "property": "one free layer's structure and bands, and the energy to peel it off the crystal", "method": {"name": "r²SCAN+rVV10, with HSE06 for the gap that is marked so", "program": "dft", "known_error": "In our tests its exfoliation energies lay within the wide scatter of measurements for three crystals and 35% under the one measurement for a fourth, the gaps of 11 monolayers were on average a fifth narrower than tunnelling spectra give on a substrate (which itself narrows them), and the ionisation energies of three dichalcogenides were within 0.15 eV of the usual values on a substrate, so that with the narrow gaps their affinities came out 0.4 to 0.6 eV too large, while wide-gap BN's ionisation energy was 1.5 eV too small. Those tests were all without HSE06."}, "notes": ["Here k is in the reciprocal vectors of the layer's cell.", "The layer's other figures leave out spin–orbit coupling.", "The shortest contact between the crystal's layers is Se–F.", "The layer was relaxed with about 14 Å of vacuum between its images, keeping its symmetry, and wasn't tested for distortions or unstable vibrations. Its cell is converged to about 0.3% by its stress, with any steps made between relaxations in fixed cells.", "The space group and the ground state are the bulk crystal's, as are the sizes of the errors in the later notes, though their warnings about the method hold for the layer too."], "caution": "Some of these results are doubtful; see the notes after them.", "values": {"exfoliation_energy_meV_per_Å2": 24.0, "exfoliation_energy_meV_per_atom": 74, "layer_band_gap_eV": 1.0, "layer_gap_is_direct": false, "layer_least_direct_gap_eV": 1.28, "layer_valence_top_at": "a point near k = (0.1, −0.47)", "layer_conduction_bottom_at": "k = (0.5, 0)", "layer_band_gap_hse06_eV": 1.4, "layer_band_gap_with_spin_orbit_eV": 0.86, "layer_ionisation_energy_eV": 6.71, "layer_electron_affinity_eV": 5.71, "layer_magnetic_order": "none", "layer_thickness_between_outermost_nuclei_Å": 5.49, "layer_strain_when_freed_percent": {"least": -0.5, "greatest": -0.1}, "layer_spacing_in_the_crystal_Å": 6.19, "shortest_contact_between_layers_Å": 3.06}, "structure": {"free_layer": {"layer_group_in_its_standard_setting": "p-1", "cell": {"a": 3.75, "b": 6.523, "gamma": 94.5}, "columns": ["element", "x", "y", "height_Å"], "atoms": [["Pt", 0.0, 0.0, 0.0], ["Pt", 0.5, 0.5, 0.0], ["Se", 0.055, 0.3122, -1.436], ["Se", 0.4752, 0.8239, -1.248], ["Se", 0.5249, 0.1761, 1.248], ["Se", 0.945, 0.6878, 1.436], ["F", 0.3412, 0.2263, -2.745], ["F", 0.6588, 0.7737, 2.745]], "relaxed_in": "r²SCAN+rVV10"}, "bulk_crystal": {"cell": {"a": 3.76, "b": 6.542, "c": 6.326, "alpha": 82.42, "beta": 80.27, "gamma": 85.69}, "sites": [["Pt", "1a", 0, 0, 0], ["Pt", "1e", 0.5, 0.5, 0], ["Se", "2i", 0.0178, 0.3398, 0.7764], ["Se", "2i", 0.4224, 0.151, 0.2022], ["F", "2i", 0.2155, 0.7145, 0.443]], "relaxed_in": "r²SCAN+rVV10", "starting_structure": "a calculated one from the Alexandria database"}}, "ground_state": {"method": "r²SCAN+rVV10", "program": "dft", "energy_above_hull_meV_per_atom": 115, "magnetic_order": "none"}, "notes_on_the_results": {"notes": ["Where the edges lie is less sure than the gap, since other valleys may come close.", "In HSE06, by the DFT code, at the same positions and without spin–orbit coupling, the layer's gap is 1.40 eV, indirect by 0.45 eV. The crystal's gap in HSE06 is 0.70 eV.", "In the DFT code's r²SCAN+rVV10, the layer's gap is 0.86 eV with spin–orbit coupling and 0.99 eV without.", "The remaining notes are on the crystal's structure and ground state.", "In r²SCAN+rVV10, a gap as narrow as this crystal's is often half the real one, or less."]}, "run_times": {"this_property": ["r²SCAN+rVV10 single point, 6 runs (8 atoms, 240 k-points): 7 to 9 s each on 16 vCPUs (AMD EPYC), summing to 49 s.", "r²SCAN+rVV10 single point, 3 runs (8 atoms, cell with vacuum): from 8 s (18 k-points) to 19 s (40 k-points) on 4 vCPUs (AMD EPYC), summing to 37 s.", "r²SCAN+rVV10 relaxation in a fixed cell, 5 runs (8 atoms, 40 k-points, cell with vacuum): from 12 s (5 steps) to 14 s (6 steps) on 16 vCPUs (AMD EPYC), summing to 66 s.", "r²SCAN+rVV10 single point with band energies, 6 runs (8 atoms, 24 k-points, cell with vacuum): from 9 s (bands at 101 k-points) to 15 s (bands at 60 k-points) on 16 vCPUs (AMD EPYC), summing to 66 s.", "HSE06 single point with band energies (8 atoms, 30 k-points, bands at 7 k-points): 30 s on 32 vCPUs (AMD EPYC).", "HSE06 single point with band energies (8 atoms, 112 k-points, bands at 6 k-points): 34 s on 16 vCPUs (AMD EPYC).", "HSE06 single point (8 atoms, 112 k-points): 21 s on 16 vCPUs (AMD EPYC).", "r²SCAN+rVV10+SOC single point with band energies, 2 runs (8 atoms, 18 k-points, cell with vacuum): 12 s (with a search for the band edges over many further k-points) and 14 s (bands at 16 k-points) on 16 vCPUs (AMD EPYC).", "Together these used 88 vCPU-minutes."]}}